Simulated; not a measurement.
{"formula": "In2GeTe6", "space_group": "C2/c", "property": "infrared spectrum", "method": {"name": "r²SCAN+rVV10, from the harmonic vibrations at Γ and the Born charges, with the response to a field in r²SCAN", "program": "dft", "known_error": "In our tests of r²SCAN on 200 measured infrared and Raman lines of 41 crystals, half of the frequencies were within 1.6% and nine in ten within 7%, soft ones worst, but no intensity was compared with a measurement."}, "notes": ["By symmetry, the optical modes are 13Ag + 14Bg, seen in Raman spectra alone; and 12Au + 12Bu, seen in infrared spectra alone.", "Only a few kinds of bond are examined in naming a mode's motion, so it may also stretch others.", "The lines are at their harmonic, transverse frequencies. Stability away from Γ wasn't calculated. Intensities are areas, averaged over directions and for a mole of the formula as it's written. A relative one has the largest as 100, and is null where symmetry forbids the line. Brackets give the direction of the field that is absorbed. Only the main shares of the kinetic energy are given.", "The values leave out spin–orbit coupling.", "The remaining notes are on the crystal's structure and ground state.", "Without spin–orbit coupling, a narrow gap in r²SCAN+rVV10 of a compound of Sb, Te, Hg or Tl can be too wide as well as too narrow."], "caution": "Some of these results are doubtful; see the notes after them.", "structure": {"cell": {"a": 14.448, "b": 13.701, "c": 7.856, "beta": 119.39}, "sites": [["In", "8f", 0.2032, 0.1089, 0.453], ["Ge", "4e", 0, 0.3569, 0.25], ["Te", "8f", 0.082, 0.058, 0.6351], ["Te", "8f", 0.12, 0.4497, 0.5709], ["Te", "8f", 0.1386, 0.2649, 0.1845]], "relaxed_in": "r²SCAN+rVV10", "starting_structure": "a calculated one from the Alexandria database"}, "values": {"infrared_active_lines": 24, "strongest_line_cm-1": 185, "its_intensity_km_per_mol": 242, "total_intensity_km_per_mol": 1250, "highest_polar_longitudinal_frequency_cm-1": 242, "lines": [{"frequency_cm-1": 15, "symmetry": "Bu (⊥ b)", "relative_intensity": 9, "raman_active": false, "kinetic_energy": "Te 53%, In 47%"}, {"frequency_cm-1": 21, "symmetry": "Au (∥ b)", "relative_intensity": 27, "raman_active": false, "kinetic_energy": "In 64%, Te 36%"}, {"frequency_cm-1": 24, "symmetry": "Bu (⊥ b)", "relative_intensity": 16, "raman_active": false, "kinetic_energy": "Te 65%, In 29%"}, {"frequency_cm-1": 33, "symmetry": "Bg", "relative_intensity": null, "raman_active": true, "kinetic_energy": "Te 66%, In 28%"}, {"frequency_cm-1": 33, "symmetry": "Ag", "relative_intensity": null, "raman_active": true, "kinetic_energy": "In 68%, Te 31%"}, {"frequency_cm-1": 35, "symmetry": "Bg", "relative_intensity": null, "raman_active": true, "kinetic_energy": "Te 69%, In 30%"}, {"frequency_cm-1": 36, "symmetry": "Au (∥ b)", "relative_intensity": 0, "raman_active": false, "kinetic_energy": "Te 95%"}, {"frequency_cm-1": 38, "symmetry": "Bu (⊥ b)", "relative_intensity": 0, "raman_active": false, "kinetic_energy": "Te 96%"}, {"frequency_cm-1": 46, "symmetry": "Ag", "relative_intensity": null, "raman_active": true, "kinetic_energy": "Te 84%"}, {"frequency_cm-1": 49, "symmetry": "Bg", "relative_intensity": null, "raman_active": true, "kinetic_energy": "Te 74%"}, {"frequency_cm-1": 51, "symmetry": "Au (∥ b)", "relative_intensity": 31, "raman_active": false, "kinetic_energy": "Te 69%, In 31%"}, {"frequency_cm-1": 53, "symmetry": "Au (∥ b)", "relative_intensity": 4, "raman_active": false, "kinetic_energy": "Te 54%, In 40%"}, {"frequency_cm-1": 55, "symmetry": "Bu (⊥ b)", "relative_intensity": 4, "raman_active": false, "kinetic_energy": "Te 73%"}, {"frequency_cm-1": 55, "symmetry": "Ag", "relative_intensity": null, "raman_active": true, "kinetic_energy": "Te 59%, In 33%"}, {"frequency_cm-1": 60, "symmetry": "Bg", "relative_intensity": null, "raman_active": true, "kinetic_energy": "Te 58%, In 32%"}, {"frequency_cm-1": 62, "symmetry": "Au (∥ b)", "relative_intensity": 6, "raman_active": false, "kinetic_energy": "Te 89%"}, {"frequency_cm-1": 64, "symmetry": "Bu (⊥ b)", "relative_intensity": 72, "raman_active": false, "kinetic_energy": "Te 68%, In 31%"}, {"frequency_cm-1": 65, "symmetry": "Bg", "relative_intensity": null, "raman_active": true, "kinetic_energy": "Te 64%, In 27%"}, {"frequency_cm-1": 69, "symmetry": "Bg", "relative_intensity": null, "raman_active": true, "kinetic_energy": "Te 63%, In 33%"}, {"frequency_cm-1": 69, "symmetry": "Ag", "relative_intensity": null, "raman_active": true, "kinetic_energy": "Te 89%"}, {"frequency_cm-1": 76, "symmetry": "Ag", "relative_intensity": null, "raman_active": true, "kinetic_energy": "Te 75%, In 16%"}, {"frequency_cm-1": 76, "symmetry": "Bu (⊥ b)", "relative_intensity": 5, "raman_active": false, "kinetic_energy": "Te 98%"}, {"frequency_cm-1": 77, "symmetry": "Au (∥ b)", "relative_intensity": 1, "raman_active": false, "kinetic_energy": "Te 83%"}, {"frequency_cm-1": 79, "symmetry": "Bg", "relative_intensity": null, "raman_active": true, "kinetic_energy": "Te 79%, In 21%"}, {"frequency_cm-1": 80, "symmetry": "Ag", "relative_intensity": null, "raman_active": true, "kinetic_energy": "Te 61%, In 36%"}, {"frequency_cm-1": 86, "symmetry": "Au (∥ b)", "relative_intensity": 1, "raman_active": false, "kinetic_energy": "Te 87%"}, {"frequency_cm-1": 90, "symmetry": "Ag", "relative_intensity": null, "raman_active": true, "kinetic_energy": "Te 87%"}, {"frequency_cm-1": 94, "symmetry": "Bu (⊥ b)", "relative_intensity": 0, "raman_active": false, "kinetic_energy": "Te 84%"}, {"frequency_cm-1": 97, "symmetry": "Bg", "relative_intensity": null, "raman_active": true, "kinetic_energy": "Te 86%"}, {"frequency_cm-1": 114, "symmetry": "Bu (⊥ b)", "relative_intensity": 10, "raman_active": false, "kinetic_energy": "Te 87%"}, {"frequency_cm-1": 117, "symmetry": "Au (∥ b)", "relative_intensity": 1, "raman_active": false, "kinetic_energy": "Te 99%"}, {"frequency_cm-1": 122, "symmetry": "Ag", "relative_intensity": null, "raman_active": true, "kinetic_energy": "Te 99%"}, {"frequency_cm-1": 126, "symmetry": "Bg", "relative_intensity": null, "raman_active": true, "kinetic_energy": "Te 99%"}, {"frequency_cm-1": 136, "symmetry": "Ag", "relative_intensity": null, "raman_active": true, "kinetic_energy": "Te 97%"}, {"frequency_cm-1": 140, "symmetry": "Au (∥ b)", "relative_intensity": 0, "raman_active": false, "kinetic_energy": "Te 97%"}, {"frequency_cm-1": 156, "symmetry": "Bu (⊥ b)", "relative_intensity": 40, "raman_active": false, "kinetic_energy": "In 53%, Te 47%"}, {"frequency_cm-1": 160, "symmetry": "Ag", "relative_intensity": null, "raman_active": true, "kinetic_energy": "Te 51%, In 49%"}, {"frequency_cm-1": 163, "symmetry": "Au (∥ b)", "relative_intensity": 48, "raman_active": false, "kinetic_energy": "In 52%, Te 48%"}, {"frequency_cm-1": 164, "symmetry": "Bg", "relative_intensity": null, "raman_active": true, "kinetic_energy": "Te 53%, In 47%"}, {"frequency_cm-1": 175, "symmetry": "Ag", "relative_intensity": null, "raman_active": true, "kinetic_energy": "Te 98%"}, {"frequency_cm-1": 177, "symmetry": "Bg", "relative_intensity": null, "raman_active": true, "kinetic_energy": "Te 100%"}, {"frequency_cm-1": 185, "symmetry": "Bu (⊥ b)", "relative_intensity": 100, "raman_active": false, "kinetic_energy": "In 60%, Te 38%"}, {"frequency_cm-1": 186, "symmetry": "Au (∥ b)", "relative_intensity": 4, "raman_active": false, "kinetic_energy": "In 56%, Te 39%"}, {"frequency_cm-1": 187, "symmetry": "Bg", "relative_intensity": null, "raman_active": true, "kinetic_energy": "In 59%, Te 39%"}, {"frequency_cm-1": 187, "symmetry": "Ag", "relative_intensity": null, "raman_active": true, "kinetic_energy": "In 56%, Te 40%"}, {"frequency_cm-1": 209, "symmetry": "Au (∥ b)", "relative_intensity": 28, "raman_active": false, "kinetic_energy": "Ge 62%, Te 34%", "motion": "stretches Ge–Te"}, {"frequency_cm-1": 211, "symmetry": "Ag", "relative_intensity": null, "raman_active": true, "kinetic_energy": "Ge 64%, Te 30%", "motion": "stretches Ge–Te"}, {"frequency_cm-1": 229, "symmetry": "Bu (⊥ b)", "relative_intensity": 58, "raman_active": false, "kinetic_energy": "Ge 74%, Te 25%", "motion": "stretches Ge–Te"}, {"frequency_cm-1": 231, "symmetry": "Bg", "relative_intensity": null, "raman_active": true, "kinetic_energy": "Ge 74%, Te 24%", "motion": "stretches Ge–Te"}, {"frequency_cm-1": 238, "symmetry": "Bu (⊥ b)", "relative_intensity": 48, "raman_active": false, "kinetic_energy": "Ge 72%, Te 25%", "motion": "stretches Ge–Te"}, {"frequency_cm-1": 239, "symmetry": "Bg", "relative_intensity": null, "raman_active": true, "kinetic_energy": "Ge 72%, Te 26%", "motion": "stretches Ge–Te"}]}, "ground_state": {"method": "r²SCAN+rVV10", "program": "dft", "energy_above_hull_meV_per_atom": 119, "magnetic_order": "none"}, "notes_on_the_results": {"notes": ["The Born charges, as means over directions and each element's atoms, are 3.39 for In, 2.41 for Ge and −1.53 for Te. A line's dipole needn't follow from the mean Born charges, since their principal values run from 1.77 to 3.60 for Ge and from −2.23 to −0.37 for Te.", "The lowest vibration at Γ, at 15 cm⁻¹, is too near zero to tell whether the crystal would distort."]}, "run_times": {"this_property": ["r²SCAN+rVV10 finite-difference Γ-point phonons with their ground state, 2 runs (18 atoms): 5.0 min (36 k-points) and 19 min (144 k-points) on 16 vCPUs (AMD EPYC).", "r²SCAN DFPT permittivity and Born charges with their ground state (18 atoms, 36 k-points, 150-point k-mesh for the density and further k-points of its own for the field's response): 5.7 min on 16 vCPUs (AMD EPYC).", "Together these used 8.0 vCPU-hours."]}}